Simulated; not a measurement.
{"material": "amorphous Dy₀.₉Si₀.₁O₁.₃₃N₀.₁₅ on 4H-SiC", "family": "amorphous insulators on GaN and silicon carbide", "design": {"channel": "4H-SiC", "host": "Dy", "guest": "Si", "share": 0.1, "nitrogen": 0.1}, "what": "one periodic stack of amorphous Dy₀.₉Si₀.₁O₁.₃₃N₀.₁₅ and 4H-SiC(0001), with two interfaces", "formula": "Dy35C120H24N7O62Si124", "method": "Quenched from the melt with the learned potential PET-MAD, and partly relaxed in r²SCAN (our DFT code) with the channel's inner planes held. The barriers use this stack's line-up, HSE06 edges for the channel, and dielectric-dependent PBE0 edges for the vibrating glass. The channel is two mirrored halves, whose backs are capped with hydrogen and face each other across a gap.", "check_against_measurements": {"summary": "Barriers for holes were compared with 18 photoemission values from three groups, mostly of simple oxides on GaN. A change of insulator within one group's values was 0.63 eV off, against 1.03 eV for predicting no change, but among the metal oxides alone it was hardly better than predicting no change. Barriers for electrons failed the same check (1.6 eV off, no better than no change), and oxynitrides, the interface's own dipole and the other properties are unchecked.", "properties": {"barrier for holes": {"bar": "missed, with an error in a change of 0.63 eV, where 0.5 was allowed and predicting no change gives 1.03", "least_change_taken_as_resolved": "0.65 eV"}}, "failed": {"barrier for electrons": "an error in a change of 1.63 eV, against a bar of 0.50 and 1.60 for predicting no change"}}, "known_limit": "Against 12 measured cases on GaN and SiC, ten of this method's conduction edges were within about 0.8 eV, as often high as low. MgO's was about 3 eV too low, and that of an oxide of Al and Ti 1.5 eV too high. So a change in the barrier for electrons between insulators was no better than predicting none. Where our DFT code holds a lanthanide's 4f shell in the core, it uses pslibrary's PAW files with an added f projector. That projector was set by agreement with VASP, so a repeat in VASP isn't wholly independent.", "caveats": ["The learned potential treated Dy as Y. DFT has Dy with its 4f shell in the core, so the edges leave out any 4f levels.", "By our own rule, a cell is partly crystallised if its cations' strongest Bragg peak is over half a perfect crystal's. Glassy ones have 0.15 to 0.4 of it, and some lie between.", "The hybrid's gaps of these glasses can miss those of real films by about 2 eV either way. Silica's is 9.9 eV against a measured 8.9 (Afanas'ev and Stesmans, 2000), and MgO's barriers on GaN are 2.3 eV for holes and 0.1 for electrons, against a measured 1.2 and 2.8 (Supardan and colleagues, 2019)."], "quench_ps": 13.8, "partly_crystallised": false, "strongest_bragg_peak_of_the_cations": 0.361, "barriers_ev": {"electrons": -0.174, "holes": 1.774}, "r2scan_gap_at_one_k_point_ev": 1.569, "largest_force_left_ev_angstrom": 0.059, "structure_from_learned_potential": {"lattice_angstrom": [[9.228, 5.328, 0.0], [-9.228, 5.328, 0.0], [0.0, 0.0, 47.528]], "sites_fractional": [["Si", 0.9998, 0.5032, 0.5768], ["Si", 0.1707, 0.8405, 0.5764], ["Si", 0.0028, 0.0063, 0.5772], ["Si", 0.1645, 0.333, 0.5743], ["Si", 0.3305, 0.6684, 0.5762], ["Si", 0.3325, 0.168, 0.5779], ["Si", 0.4948, 0.5018, 0.5755], ["Si", 0.6674, 0.8388, 0.5761], ["Si", 0.5018, 0.0032, 0.5758], ["Si", 0.6675, 0.3369, 0.5791], ["Si", 0.8328, 0.6724, 0.5812], ["Si", 0.8328, 0.1641, 0.576], ["C", 0.1654, 0.6694, 0.5633], ["C", 0.3361, 0.0056, 0.5631], ["C", 0.1685, 0.1688, 0.563], ["C", 0.3307, 0.5017, 0.5621], ["C", 0.4985, 0.8345, 0.5631], ["C", 0.5004, 0.3358, 0.5648], ["C", 0.6659, 0.6681, 0.5649], ["C", 0.835, 0.001, 0.5625], ["C", 0.6684, 0.1716, 0.5638], ["C", 0.8323, 0.5045, 0.5654], ["C", 0.9988, 0.8358, 0.5648], ["C", 0.9986, 0.3352, 0.5633], ["Si", 0.1662, 0.6671, 0.5236], ["Si", 0.3337, 0.0012, 0.5236], ["Si", 0.167, 0.1665, 0.5234], ["Si", 0.333, 0.5004, 0.5229], ["Si", 0.4996, 0.8334, 0.5235], ["Si", 0.5003, 0.3334, 0.5242], ["Si", 0.6673, 0.6669, 0.5243], ["Si", 0.8337, 1.0, 0.5234], ["Si", 0.667, 0.168, 0.5239], ["Si", 0.8328, 0.5012, 0.5247], ["Si", 0.9989, 0.8331, 0.5245], ["Si", 0.9995, 0.3338, 0.5235], ["C", 0.1667, 0.5, 0.5105], ["C", 0.3333, 0.8333, 0.5105], ["C", 0.1667, 1.0, 0.5105], ["C", 0.3333, 0.3333, 0.5105], ["C", 0.5, 0.6667, 0.5105], ["C", 0.5, 0.1667, 0.5105], ["C", 0.6667, 0.5, 0.5105], ["C", 0.8333, 0.8333, 0.5105], ["C", 0.6667, 1.0, 0.5105], ["C", 0.8333, 0.3333, 0.5105], ["C", 0.0, 0.6667, 0.5105], ["C", 0.0, 0.1667, 0.5105], ["Si", 0.1667, 0.5, 0.4706], ["Si", 0.3333, 0.8333, 0.4706], ["Si", 0.1667, 1.0, 0.4706], ["Si", 0.3333, 0.3333, 0.4706], ["Si", 0.5, 0.6667, 0.4706], ["Si", 0.5, 0.1667, 0.4706], ["Si", 0.6667, 0.5, 0.4706], ["Si", 0.8333, 0.8333, 0.4706], ["Si", 0.6667, 1.0, 0.4706], ["Si", 0.8333, 0.3333, 0.4706], ["Si", 0.0, 0.6667, 0.4706], ["Si", 0.0, 0.1667, 0.4706], ["C", 0.1667, 0.6667, 0.4574], ["C", 0.3333, 0.0, 0.4574], ["C", 0.1667, 0.1667, 0.4574], ["C", 0.3333, 0.5, 0.4574], ["C", 0.5, 0.8333, 0.4574], ["C", 0.5, 0.3333, 0.4574], ["C", 0.6667, 0.6667, 0.4574], ["C", 0.8333, 0.0, 0.4574], ["C", 0.6667, 0.1667, 0.4574], ["C", 0.8333, 0.5, 0.4574], ["C", 0.0, 0.8333, 0.4574], ["C", 0.0, 0.3333, 0.4574], ["Si", 0.1667, 0.6667, 0.4176], ["Si", 0.3333, 0.0, 0.4176], ["Si", 0.1667, 0.1667, 0.4176], ["Si", 0.3333, 0.5, 0.4176], ["Si", 0.5, 0.8333, 0.4176], ["Si", 0.5, 0.3333, 0.4176], ["Si", 0.6667, 0.6667, 0.4176], ["Si", 0.8333, 0.0, 0.4176], ["Si", 0.6667, 0.1667, 0.4176], ["Si", 0.8333, 0.5, 0.4176], ["Si", 0.0, 0.8333, 0.4176], ["Si", 0.0, 0.3333, 0.4176], ["C", 1.0, 0.5, 0.4045], ["C", 0.1667, 0.8333, 0.4045], ["C", 0.0, 0.0, 0.4045], ["C", 0.1667, 0.3333, 0.4045], ["C", 0.3333, 0.6667, 0.4045], ["C", 0.3333, 0.1667, 0.4045], ["C", 0.5, 0.5, 0.4045], ["C", 0.6667, 0.8333, 0.4045], ["C", 0.5, 1.0, 0.4045], ["C", 0.6667, 0.3333, 0.4045], ["C", 0.8333, 0.6667, 0.4045], ["C", 0.8333, 0.1667, 0.4045], ["Si", 1.0, 0.5, 0.3647], ["Si", 0.1667, 0.8333, 0.3647], ["Si", 0.0, 0.0, 0.3647], ["Si", 0.1667, 0.3333, 0.3647], ["Si", 0.3333, 0.6667, 0.3647], ["Si", 0.3333, 0.1667, 0.3647], ["Si", 0.5, 0.5, 0.3647], ["Si", 0.6667, 0.8333, 0.3647], ["Si", 0.5, 1.0, 0.3647], ["Si", 0.6667, 0.3333, 0.3647], ["Si", 0.8333, 0.6667, 0.3647], ["Si", 0.8333, 0.1667, 0.3647], ["C", 0.1667, 0.6667, 0.3514], ["C", 0.3333, 0.0, 0.3514], ["C", 0.1667, 0.1667, 0.3514], ["C", 0.3333, 0.5, 0.3514], ["C", 0.5, 0.8333, 0.3514], ["C", 0.5, 0.3333, 0.3514], ["C", 0.6667, 0.6667, 0.3514], ["C", 0.8333, 0.0, 0.3514], ["C", 0.6667, 0.1667, 0.3514], ["C", 0.8333, 0.5, 0.3514], ["C", 0.0, 0.8333, 0.3514], ["C", 0.0, 0.3333, 0.3514], ["H", 0.1667, 0.6667, 0.3289], ["H", 0.3333, 0.0, 0.3289], ["H", 0.1667, 0.1667, 0.3289], ["H", 0.3333, 0.5, 0.3289], ["H", 0.5, 0.8333, 0.3289], ["H", 0.5, 0.3333, 0.3289], ["H", 0.6667, 0.6667, 0.3289], ["H", 0.8333, 0.0, 0.3289], ["H", 0.6667, 0.1667, 0.3289], ["H", 0.8333, 0.5, 0.3289], ["H", 0.0, 0.8333, 0.3289], ["H", 0.0, 0.3333, 0.3289], ["Si", 0.0022, 0.5012, 0.0005], ["Si", 0.1661, 0.8364, 0.9971], ["Si", 0.007, 0.0075, 0.0008], ["Si", 0.169, 0.337, 0.9987], ["Si", 0.3372, 0.6685, 0.0014], ["Si", 0.337, 0.1744, 0.0006], ["Si", 0.5029, 0.5057, 0.9994], ["Si", 0.6707, 0.8379, 0.9999], ["Si", 0.4981, 0.9985, 0.9991], ["Si", 0.6668, 0.3359, 0.9987], ["Si", 0.8339, 0.6726, 0.0006], ["Si", 0.8318, 0.1692, 0.9987], ["C", 0.1686, 0.6702, 0.0126], ["C", 0.3329, 0.0024, 0.0122], ["C", 0.1707, 0.173, 0.0138], ["C", 0.335, 0.5008, 0.0133], ["C", 0.5032, 0.8361, 0.0134], ["C", 0.5046, 0.3395, 0.0129], ["C", 0.6674, 0.6704, 0.0135], ["C", 0.8364, 0.0051, 0.0126], ["C", 0.6657, 0.1689, 0.0122], ["C", 0.8337, 0.5023, 0.0123], ["C", 0.0021, 0.8369, 0.0131], ["C", 0.0001, 0.3336, 0.0127], ["Si", 0.1669, 0.6677, 0.0526], ["Si", 0.3328, 0.9999, 0.0523], ["Si", 0.1674, 0.168, 0.0531], ["Si", 0.3334, 0.4996, 0.0529], ["Si", 0.5007, 0.834, 0.053], ["Si", 0.5011, 0.3345, 0.0528], ["Si", 0.6665, 0.6673, 0.053], ["Si", 0.8338, 0.0011, 0.0527], ["Si", 0.6664, 0.1672, 0.0524], ["Si", 0.833, 0.5, 0.0526], ["Si", 0.0008, 0.834, 0.0528], ["Si", 0.0, 0.333, 0.0526], ["C", 0.1667, 0.5, 0.0661], ["C", 0.3333, 0.8333, 0.0661], ["C", 0.1667, 1.0, 0.0661], ["C", 0.3333, 0.3333, 0.0661], ["C", 0.5, 0.6667, 0.0661], ["C", 0.5, 0.1667, 0.0661], ["C", 0.6667, 0.5, 0.0661], ["C", 0.8333, 0.8333, 0.0661], ["C", 0.6667, 1.0, 0.0661], ["C", 0.8333, 0.3333, 0.0661], ["C", 0.0, 0.6667, 0.0661], ["C", 0.0, 0.1667, 0.0661], ["Si", 0.1667, 0.5, 0.106], ["Si", 0.3333, 0.8333, 0.106], ["Si", 0.1667, 1.0, 0.106], ["Si", 0.3333, 0.3333, 0.106], ["Si", 0.5, 0.6667, 0.106], ["Si", 0.5, 0.1667, 0.106], ["Si", 0.6667, 0.5, 0.106], ["Si", 0.8333, 0.8333, 0.106], ["Si", 0.6667, 1.0, 0.106], ["Si", 0.8333, 0.3333, 0.106], ["Si", 0.0, 0.6667, 0.106], ["Si", 0.0, 0.1667, 0.106], ["C", 0.1667, 0.6667, 0.1192], ["C", 0.3333, 0.0, 0.1192], ["C", 0.1667, 0.1667, 0.1192], ["C", 0.3333, 0.5, 0.1192], ["C", 0.5, 0.8333, 0.1192], ["C", 0.5, 0.3333, 0.1192], ["C", 0.6667, 0.6667, 0.1192], ["C", 0.8333, 0.0, 0.1192], ["C", 0.6667, 0.1667, 0.1192], ["C", 0.8333, 0.5, 0.1192], ["C", 0.0, 0.8333, 0.1192], ["C", 0.0, 0.3333, 0.1192], ["Si", 0.1667, 0.6667, 0.1589], ["Si", 0.3333, 0.0, 0.1589], ["Si", 0.1667, 0.1667, 0.1589], ["Si", 0.3333, 0.5, 0.1589], ["Si", 0.5, 0.8333, 0.1589], ["Si", 0.5, 0.3333, 0.1589], ["Si", 0.6667, 0.6667, 0.1589], ["Si", 0.8333, 0.0, 0.1589], ["Si", 0.6667, 0.1667, 0.1589], ["Si", 0.8333, 0.5, 0.1589], ["Si", 0.0, 0.8333, 0.1589], ["Si", 0.0, 0.3333, 0.1589], ["C", 1.0, 0.5, 0.1721], ["C", 0.1667, 0.8333, 0.1721], ["C", 0.0, 0.0, 0.1721], ["C", 0.1667, 0.3333, 0.1721], ["C", 0.3333, 0.6667, 0.1721], ["C", 0.3333, 0.1667, 0.1721], ["C", 0.5, 0.5, 0.1721], ["C", 0.6667, 0.8333, 0.1721], ["C", 0.5, 1.0, 0.1721], ["C", 0.6667, 0.3333, 0.1721], ["C", 0.8333, 0.6667, 0.1721], ["C", 0.8333, 0.1667, 0.1721], ["Si", 1.0, 0.5, 0.2119], ["Si", 0.1667, 0.8333, 0.2119], ["Si", 0.0, 0.0, 0.2119], ["Si", 0.1667, 0.3333, 0.2119], ["Si", 0.3333, 0.6667, 0.2119], ["Si", 0.3333, 0.1667, 0.2119], ["Si", 0.5, 0.5, 0.2119], ["Si", 0.6667, 0.8333, 0.2119], ["Si", 0.5, 1.0, 0.2119], ["Si", 0.6667, 0.3333, 0.2119], ["Si", 0.8333, 0.6667, 0.2119], ["Si", 0.8333, 0.1667, 0.2119], ["C", 0.1667, 0.6667, 0.2252], ["C", 0.3333, 0.0, 0.2252], ["C", 0.1667, 0.1667, 0.2252], ["C", 0.3333, 0.5, 0.2252], ["C", 0.5, 0.8333, 0.2252], ["C", 0.5, 0.3333, 0.2252], ["C", 0.6667, 0.6667, 0.2252], ["C", 0.8333, 0.0, 0.2252], ["C", 0.6667, 0.1667, 0.2252], ["C", 0.8333, 0.5, 0.2252], ["C", 0.0, 0.8333, 0.2252], ["C", 0.0, 0.3333, 0.2252], ["H", 0.1667, 0.6667, 0.2477], ["H", 0.3333, 0.0, 0.2477], ["H", 0.1667, 0.1667, 0.2477], ["H", 0.3333, 0.5, 0.2477], ["H", 0.5, 0.8333, 0.2477], ["H", 0.5, 0.3333, 0.2477], ["H", 0.6667, 0.6667, 0.2477], ["H", 0.8333, 0.0, 0.2477], ["H", 0.6667, 0.1667, 0.2477], ["H", 0.8333, 0.5, 0.2477], ["H", 0.0, 0.8333, 0.2477], ["H", 0.0, 0.3333, 0.2477], ["O", 0.0232, 0.0204, 0.9665], ["Si", 0.0243, 0.3187, 0.829], ["Dy", 0.0412, 0.7766, 0.8588], ["O", 0.0405, 0.6657, 0.6822], ["O", 0.033, 0.8569, 0.724], ["O", 0.9142, 0.7265, 0.9072], ["Dy", 0.8486, 0.8854, 0.6405], ["O", 0.1655, 0.3387, 0.9644], ["Dy", 0.3197, 0.595, 0.8714], ["O", 0.4422, 0.2941, 0.6648], ["O", 0.0702, 0.9714, 0.6666], ["O", 0.3402, 0.9409, 0.7319], ["N", 0.0199, 0.2791, 0.738], ["Dy", 0.8627, 0.3077, 0.6389], ["O", 0.0129, 0.4823, 0.912], ["O", 0.3424, 0.8766, 0.7822], ["O", 0.509, 0.0029, 0.6099], ["Si", 0.3095, 0.4944, 0.6232], ["N", 0.6982, 0.7093, 0.8038], ["O", 0.7864, 0.1797, 0.9012], ["O", 0.3463, 0.6659, 0.967], ["O", 0.9769, 0.6266, 0.7629], ["O", 0.995, 0.0781, 0.9118], ["Dy", 0.1553, 0.2777, 0.7754], ["Dy", 0.6164, 0.1401, 0.9341], ["O", 0.6822, 0.1935, 0.667], ["O", 0.4877, 0.7944, 0.7438], ["N", 0.085, 0.4332, 0.8006], ["O", 0.8436, 0.5651, 0.8518], ["O", 0.8044, 0.3863, 0.7237], ["Dy", 0.4889, 0.8302, 0.6383], ["O", 0.2913, 0.4527, 0.6557], ["Si", 0.5945, 0.7582, 0.8233], ["Dy", 0.9966, 0.2672, 0.9339], ["Si", 0.4488, 0.9185, 0.7537], ["O", 0.4976, 0.989, 0.9651], ["O", 0.665, 0.3387, 0.9626], ["Dy", 0.8657, 0.3868, 0.8763], ["O", 0.0139, 0.0277, 0.6113], ["Dy", 0.6159, 0.5178, 0.6457], ["Dy", 0.6182, 0.7452, 0.7061], ["O", 0.6892, 0.6501, 0.74], ["O", 0.7966, 0.9783, 0.7039], ["O", 0.0613, 0.0382, 0.7687], ["Dy", 0.9245, 0.9365, 0.811], ["O", 0.4814, 0.5186, 0.9037], ["Dy", 0.1707, 0.4133, 0.7005], ["Dy", 0.7936, 0.1908, 0.7051], ["Dy", 0.203, 0.8882, 0.6924], ["O", 0.6722, 0.8525, 0.6101], ["O", 0.6845, 0.9399, 0.8259], ["Dy", 0.8288, 0.0143, 0.8782], ["O", 0.6974, 0.4203, 0.9051], ["O", 0.2142, 0.7108, 0.8528], ["O", 0.6658, 0.337, 0.6144], ["Dy", 0.5148, 0.6182, 0.7676], ["O", 0.9971, 0.5021, 0.6118], ["O", 0.6797, 0.838, 0.9653], ["N", 0.8306, 0.6798, 0.6188], ["O", 0.8215, 0.171, 0.9637], ["Dy", 0.0369, 0.692, 0.6363], ["O", 0.0423, 0.1786, 0.82], ["O", 0.673, 0.5527, 0.6891], ["O", 0.4185, 0.1364, 0.9167], ["O", 0.0024, 0.4971, 0.9659], ["O", 0.405, 0.5441, 0.7114], ["Dy", 0.1908, 0.6686, 0.94], ["N", 0.323, 0.6495, 0.6125], ["Dy", 0.9207, 0.3997, 0.7627], ["O", 0.3542, 0.7103, 0.9089], ["O", 0.8471, 0.2425, 0.8381], ["Dy", 0.4887, 0.14, 0.6426], ["Dy", 0.0129, 0.0549, 0.7198], ["O", 0.1847, 0.8495, 0.6101], ["Dy", 0.4918, 0.3593, 0.9316], ["N", 0.1595, 0.8353, 0.9608], ["Dy", 0.2167, 0.6811, 0.8086], ["Dy", 0.7005, 0.6336, 0.8806], ["Dy", 0.509, 0.6878, 0.9355], ["Dy", 0.1326, 0.8727, 0.7654], ["O", 0.5079, 0.514, 0.9647], ["O", 0.2168, 0.234, 0.7001], ["O", 0.0998, 0.3953, 0.8593], ["Dy", 0.8237, 0.5872, 0.8039], ["O", 0.6208, 0.7454, 0.6599], ["O", 0.8377, 0.156, 0.6099], ["O", 0.5496, 0.6855, 0.8547], ["O", 0.8282, 0.6782, 0.9661], ["O", 0.3311, 0.1688, 0.6125], ["Dy", 0.4567, 0.3782, 0.7117], ["Dy", 0.6568, 0.1266, 0.806], ["O", 0.9779, 0.2861, 0.6744], ["O", 0.3789, 0.3855, 0.7605], ["Dy", 0.2076, 0.0304, 0.9381], ["O", 0.3777, 0.9224, 0.6638], ["N", 0.0409, 0.8003, 0.8117], ["Dy", 0.8618, 0.613, 0.7176], ["O", 0.1765, 0.3424, 0.6095], ["O", 0.4346, 0.693, 0.8075], ["O", 0.4617, 0.4954, 0.6109], ["O", 0.7015, 0.8242, 0.9052], ["Dy", 0.8588, 0.538, 0.9376], ["O", 0.7465, 0.3477, 0.7941], ["Dy", 0.8643, 0.8647, 0.9378], ["O", 0.3438, 0.1951, 0.9663], ["O", 0.6029, 0.0639, 0.7623], ["O", 0.9015, 0.8803, 0.8565], ["Dy", 0.2032, 0.1944, 0.6481]]}, "structure_after_r2scan": {"lattice_angstrom": [[9.228, 5.328, 0.0], [-9.228, 5.328, 0.0], [0.0, 0.0, 47.528]], "sites_fractional": [["Si", 0.998, 0.4991, 0.5767], ["Si", 0.1699, 0.8369, 0.5765], ["Si", 0.0013, 0.0027, 0.5777], ["Si", 0.1626, 0.3288, 0.5743], ["Si", 0.3285, 0.6627, 0.5768], ["Si", 0.3319, 0.1639, 0.5778], ["Si", 0.4929, 0.4974, 0.5754], ["Si", 0.6669, 0.8358, 0.5763], ["Si", 0.5001, 0.9976, 0.5757], ["Si", 0.6661, 0.3328, 0.5791], ["Si", 0.8312, 0.6679, 0.5807], ["Si", 0.8312, 0.1617, 0.576], ["C", 0.1645, 0.6659, 0.5636], ["C", 0.3351, 0.0016, 0.5631], ["C", 0.167, 0.1651, 0.5633], ["C", 0.329, 0.4976, 0.5623], ["C", 0.4973, 0.8298, 0.5633], ["C", 0.4994, 0.3326, 0.5648], ["C", 0.6642, 0.665, 0.565], ["C", 0.8342, 0.9986, 0.5628], ["C", 0.6662, 0.1676, 0.5639], ["C", 0.8309, 0.5006, 0.5653], ["C", 0.9982, 0.8332, 0.565], ["C", 0.9975, 0.3322, 0.5633], ["Si", 0.1663, 0.6665, 0.5238], ["Si", 0.3336, 0.0005, 0.5236], ["Si", 0.1667, 0.1657, 0.5236], ["Si", 0.3327, 0.4999, 0.523], ["Si", 0.4992, 0.8323, 0.5236], ["Si", 0.5002, 0.3328, 0.5242], ["Si", 0.6669, 0.6663, 0.5243], ["Si", 0.8337, 0.9995, 0.5235], ["Si", 0.6666, 0.1674, 0.5239], ["Si", 0.8326, 0.5004, 0.5246], ["Si", 0.9989, 0.8328, 0.5245], ["Si", 0.9993, 0.3332, 0.5235], ["C", 0.1667, 0.5, 0.5105], ["C", 0.3333, 0.8333, 0.5105], ["C", 0.1667, 1.0, 0.5105], ["C", 0.3333, 0.3333, 0.5105], ["C", 0.5, 0.6667, 0.5105], ["C", 0.5, 0.1667, 0.5105], ["C", 0.6667, 0.5, 0.5105], ["C", 0.8333, 0.8333, 0.5105], ["C", 0.6667, 1.0, 0.5105], ["C", 0.8333, 0.3333, 0.5105], ["C", 0.0, 0.6667, 0.5105], ["C", 0.0, 0.1667, 0.5105], ["Si", 0.1667, 0.5, 0.4706], ["Si", 0.3333, 0.8333, 0.4706], ["Si", 0.1667, 1.0, 0.4706], ["Si", 0.3333, 0.3333, 0.4706], ["Si", 0.5, 0.6667, 0.4706], ["Si", 0.5, 0.1667, 0.4706], ["Si", 0.6667, 0.5, 0.4706], ["Si", 0.8333, 0.8333, 0.4706], ["Si", 0.6667, 1.0, 0.4706], ["Si", 0.8333, 0.3333, 0.4706], ["Si", 0.0, 0.6667, 0.4706], ["Si", 0.0, 0.1667, 0.4706], ["C", 0.1667, 0.6667, 0.4574], ["C", 0.3333, 0.0, 0.4574], ["C", 0.1667, 0.1667, 0.4574], ["C", 0.3333, 0.5, 0.4574], ["C", 0.5, 0.8333, 0.4574], ["C", 0.5, 0.3333, 0.4574], ["C", 0.6667, 0.6667, 0.4574], ["C", 0.8333, 0.0, 0.4574], ["C", 0.6667, 0.1667, 0.4574], ["C", 0.8333, 0.5, 0.4574], ["C", 0.0, 0.8333, 0.4574], ["C", 0.0, 0.3333, 0.4574], ["Si", 0.1667, 0.6667, 0.4176], ["Si", 0.3333, 0.0, 0.4176], ["Si", 0.1667, 0.1667, 0.4176], ["Si", 0.3333, 0.5, 0.4176], ["Si", 0.5, 0.8333, 0.4176], ["Si", 0.5, 0.3333, 0.4176], ["Si", 0.6667, 0.6667, 0.4176], ["Si", 0.8333, 0.0, 0.4176], ["Si", 0.6667, 0.1667, 0.4176], ["Si", 0.8333, 0.5, 0.4176], ["Si", 0.0, 0.8333, 0.4176], ["Si", 0.0, 0.3333, 0.4176], ["C", 1.0, 0.5, 0.4045], ["C", 0.1667, 0.8333, 0.4045], ["C", 0.0, 0.0, 0.4045], ["C", 0.1667, 0.3333, 0.4045], ["C", 0.3333, 0.6667, 0.4045], ["C", 0.3333, 0.1667, 0.4045], ["C", 0.5, 0.5, 0.4045], ["C", 0.6667, 0.8333, 0.4045], ["C", 0.5, 1.0, 0.4045], ["C", 0.6667, 0.3333, 0.4045], ["C", 0.8333, 0.6667, 0.4045], ["C", 0.8333, 0.1667, 0.4045], ["Si", 1.0, 0.5, 0.3647], ["Si", 0.1667, 0.8333, 0.3647], ["Si", 0.0, 0.0, 0.3647], ["Si", 0.1667, 0.3333, 0.3647], ["Si", 0.3333, 0.6667, 0.3647], ["Si", 0.3333, 0.1667, 0.3647], ["Si", 0.5, 0.5, 0.3647], ["Si", 0.6667, 0.8333, 0.3647], ["Si", 0.5, 1.0, 0.3647], ["Si", 0.6667, 0.3333, 0.3647], ["Si", 0.8333, 0.6667, 0.3647], ["Si", 0.8333, 0.1667, 0.3647], ["C", 0.1667, 0.6667, 0.3514], ["C", 0.3333, 0.0, 0.3514], ["C", 0.1667, 0.1667, 0.3514], ["C", 0.3333, 0.5, 0.3514], ["C", 0.5, 0.8333, 0.3514], ["C", 0.5, 0.3333, 0.3514], ["C", 0.6667, 0.6667, 0.3514], ["C", 0.8333, 0.0, 0.3514], ["C", 0.6667, 0.1667, 0.3514], ["C", 0.8333, 0.5, 0.3514], ["C", 0.0, 0.8333, 0.3514], ["C", 0.0, 0.3333, 0.3514], ["H", 0.1667, 0.6667, 0.3289], ["H", 0.3333, 0.0, 0.3289], ["H", 0.1667, 0.1667, 0.3289], ["H", 0.3333, 0.5, 0.3289], ["H", 0.5, 0.8333, 0.3289], ["H", 0.5, 0.3333, 0.3289], ["H", 0.6667, 0.6667, 0.3289], ["H", 0.8333, 0.0, 0.3289], ["H", 0.6667, 0.1667, 0.3289], ["H", 0.8333, 0.5, 0.3289], ["H", 0.0, 0.8333, 0.3289], ["H", 0.0, 0.3333, 0.3289], ["Si", 0.0025, 0.4991, 0.001], ["Si", 0.1642, 0.8335, 0.9966], ["Si", 0.0041, 0.0057, 0.0003], ["Si", 0.169, 0.3357, 0.9992], ["Si", 0.3383, 0.6672, 0.0013], ["Si", 0.335, 0.1708, 0.0006], ["Si", 0.5012, 0.5018, 0.9997], ["Si", 0.6707, 0.8346, 0.9995], ["Si", 0.4984, 0.9967, 0.9991], ["Si", 0.6658, 0.3321, 0.9995], ["Si", 0.8317, 0.666, 0.0005], ["Si", 0.8313, 0.1676, 0.9992], ["C", 0.1692, 0.669, 0.0124], ["C", 0.332, 0.9998, 0.0118], ["C", 0.169, 0.17, 0.0135], ["C", 0.3347, 0.4995, 0.0134], ["C", 0.5039, 0.8344, 0.0132], ["C", 0.5026, 0.3359, 0.013], ["C", 0.6669, 0.6672, 0.0133], ["C", 0.8349, 0.0027, 0.0125], ["C", 0.6651, 0.1661, 0.0125], ["C", 0.8337, 0.4992, 0.0127], ["C", 0.9997, 0.8344, 0.0123], ["C", 1.0, 0.3318, 0.013], ["Si", 0.1672, 0.6678, 0.0525], ["Si", 0.3325, 0.9993, 0.0522], ["Si", 0.1669, 0.1673, 0.053], ["Si", 0.3334, 0.4994, 0.053], ["Si", 0.5011, 0.8337, 0.0529], ["Si", 0.5006, 0.3338, 0.0529], ["Si", 0.6664, 0.6668, 0.0529], ["Si", 0.8334, 0.0005, 0.0526], ["Si", 0.6662, 0.1665, 0.0526], ["Si", 0.833, 0.4995, 0.0528], ["Si", 0.0004, 0.8336, 0.0524], ["Si", 0.9999, 0.3325, 0.0528], ["C", 0.1667, 0.5, 0.0661], ["C", 0.3333, 0.8333, 0.0661], ["C", 0.1667, 1.0, 0.0661], ["C", 0.3333, 0.3333, 0.0661], ["C", 0.5, 0.6667, 0.0661], ["C", 0.5, 0.1667, 0.0661], ["C", 0.6667, 0.5, 0.0661], ["C", 0.8333, 0.8333, 0.0661], ["C", 0.6667, 1.0, 0.0661], ["C", 0.8333, 0.3333, 0.0661], ["C", 0.0, 0.6667, 0.0661], ["C", 0.0, 0.1667, 0.0661], ["Si", 0.1667, 0.5, 0.106], ["Si", 0.3333, 0.8333, 0.106], ["Si", 0.1667, 1.0, 0.106], ["Si", 0.3333, 0.3333, 0.106], ["Si", 0.5, 0.6667, 0.106], ["Si", 0.5, 0.1667, 0.106], ["Si", 0.6667, 0.5, 0.106], ["Si", 0.8333, 0.8333, 0.106], ["Si", 0.6667, 1.0, 0.106], ["Si", 0.8333, 0.3333, 0.106], ["Si", 0.0, 0.6667, 0.106], ["Si", 0.0, 0.1667, 0.106], ["C", 0.1667, 0.6667, 0.1192], ["C", 0.3333, 0.0, 0.1192], ["C", 0.1667, 0.1667, 0.1192], ["C", 0.3333, 0.5, 0.1192], ["C", 0.5, 0.8333, 0.1192], ["C", 0.5, 0.3333, 0.1192], ["C", 0.6667, 0.6667, 0.1192], ["C", 0.8333, 0.0, 0.1192], ["C", 0.6667, 0.1667, 0.1192], ["C", 0.8333, 0.5, 0.1192], ["C", 0.0, 0.8333, 0.1192], ["C", 0.0, 0.3333, 0.1192], ["Si", 0.1667, 0.6667, 0.1589], ["Si", 0.3333, 0.0, 0.1589], ["Si", 0.1667, 0.1667, 0.1589], ["Si", 0.3333, 0.5, 0.1589], ["Si", 0.5, 0.8333, 0.1589], ["Si", 0.5, 0.3333, 0.1589], ["Si", 0.6667, 0.6667, 0.1589], ["Si", 0.8333, 0.0, 0.1589], ["Si", 0.6667, 0.1667, 0.1589], ["Si", 0.8333, 0.5, 0.1589], ["Si", 0.0, 0.8333, 0.1589], ["Si", 0.0, 0.3333, 0.1589], ["C", 1.0, 0.5, 0.1721], ["C", 0.1667, 0.8333, 0.1721], ["C", 0.0, 0.0, 0.1721], ["C", 0.1667, 0.3333, 0.1721], ["C", 0.3333, 0.6667, 0.1721], ["C", 0.3333, 0.1667, 0.1721], ["C", 0.5, 0.5, 0.1721], ["C", 0.6667, 0.8333, 0.1721], ["C", 0.5, 1.0, 0.1721], ["C", 0.6667, 0.3333, 0.1721], ["C", 0.8333, 0.6667, 0.1721], ["C", 0.8333, 0.1667, 0.1721], ["Si", 1.0, 0.5, 0.2119], ["Si", 0.1667, 0.8333, 0.2119], ["Si", 0.0, 0.0, 0.2119], ["Si", 0.1667, 0.3333, 0.2119], ["Si", 0.3333, 0.6667, 0.2119], ["Si", 0.3333, 0.1667, 0.2119], ["Si", 0.5, 0.5, 0.2119], ["Si", 0.6667, 0.8333, 0.2119], ["Si", 0.5, 1.0, 0.2119], ["Si", 0.6667, 0.3333, 0.2119], ["Si", 0.8333, 0.6667, 0.2119], ["Si", 0.8333, 0.1667, 0.2119], ["C", 0.1667, 0.6667, 0.2252], ["C", 0.3333, 0.0, 0.2252], ["C", 0.1667, 0.1667, 0.2252], ["C", 0.3333, 0.5, 0.2252], ["C", 0.5, 0.8333, 0.2252], ["C", 0.5, 0.3333, 0.2252], ["C", 0.6667, 0.6667, 0.2252], ["C", 0.8333, 0.0, 0.2252], ["C", 0.6667, 0.1667, 0.2252], ["C", 0.8333, 0.5, 0.2252], ["C", 0.0, 0.8333, 0.2252], ["C", 0.0, 0.3333, 0.2252], ["H", 0.1667, 0.6667, 0.2477], ["H", 0.3333, 0.0, 0.2477], ["H", 0.1667, 0.1667, 0.2477], ["H", 0.3333, 0.5, 0.2477], ["H", 0.5, 0.8333, 0.2477], ["H", 0.5, 0.3333, 0.2477], ["H", 0.6667, 0.6667, 0.2477], ["H", 0.8333, 0.0, 0.2477], ["H", 0.6667, 0.1667, 0.2477], ["H", 0.8333, 0.5, 0.2477], ["H", 0.0, 0.8333, 0.2477], ["H", 0.0, 0.3333, 0.2477], ["O", 0.0149, 0.0201, 0.9656], ["Si", 0.0024, 0.2657, 0.8293], ["Dy", 0.0245, 0.7313, 0.8576], ["O", 0.0401, 0.6343, 0.6811], ["O", 0.0252, 0.8155, 0.724], ["O", 0.9008, 0.692, 0.906], ["Dy", 0.8412, 0.869, 0.6409], ["O", 0.1676, 0.3392, 0.9648], ["Dy", 0.2985, 0.5559, 0.8723], ["O", 0.4424, 0.2781, 0.6646], ["O", 0.0667, 0.9414, 0.6667], ["O", 0.3289, 0.8921, 0.732], ["N", 0.0102, 0.2342, 0.7372], ["Dy", 0.8778, 0.3032, 0.64], ["O", 0.0167, 0.4575, 0.912], ["O", 0.3347, 0.8334, 0.7827], ["O", 0.5049, 0.9896, 0.6099], ["Si", 0.3067, 0.4829, 0.6238], ["N", 0.6733, 0.6475, 0.8047], ["O", 0.7961, 0.1487, 0.9025], ["O", 0.3505, 0.6658, 0.9668], ["O", 0.9807, 0.5818, 0.7628], ["O", 0.0152, 0.0553, 0.9108], ["Dy", 0.1376, 0.2276, 0.7756], ["Dy", 0.6257, 0.135, 0.9336], ["O", 0.6891, 0.1745, 0.6657], ["O", 0.481, 0.7512, 0.7439], ["N", 0.0615, 0.377, 0.8006], ["O", 0.8304, 0.5235, 0.8516], ["O", 0.7989, 0.3457, 0.7222], ["Dy", 0.4889, 0.8181, 0.6383], ["O", 0.2864, 0.4338, 0.6562], ["Si", 0.5682, 0.7053, 0.821], ["Dy", 0.9995, 0.2402, 0.9352], ["Si", 0.4393, 0.8731, 0.7539], ["O", 0.5004, 0.9886, 0.965], ["O", 0.6638, 0.3309, 0.9637], ["Dy", 0.8611, 0.3504, 0.8778], ["O", 0.0101, 0.019, 0.6123], ["Dy", 0.6152, 0.4987, 0.6438], ["Dy", 0.6182, 0.7044, 0.7052], ["O", 0.6784, 0.5928, 0.7397], ["O", 0.7947, 0.9391, 0.702], ["O", 0.045, 0.9911, 0.7685], ["Dy", 0.8961, 0.8835, 0.8096], ["O", 0.4955, 0.5049, 0.9047], ["Dy", 0.1713, 0.3741, 0.7011], ["Dy", 0.7947, 0.1529, 0.703], ["Dy", 0.1997, 0.8558, 0.6923], ["O", 0.6737, 0.8482, 0.6106], ["O", 0.6625, 0.8866, 0.8192], ["Dy", 0.854, 0.0029, 0.8783], ["O", 0.6993, 0.363, 0.9079], ["O", 0.1946, 0.6619, 0.8507], ["O", 0.6628, 0.3315, 0.6147], ["Dy", 0.4985, 0.5645, 0.7657], ["O", 0.994, 0.4972, 0.6118], ["O", 0.6831, 0.8302, 0.9646], ["N", 0.8279, 0.6728, 0.6182], ["O", 0.8237, 0.1708, 0.9641], ["Dy", 0.0333, 0.6867, 0.6358], ["O", 0.0194, 0.1237, 0.8211], ["O", 0.6798, 0.5321, 0.6875], ["O", 0.4179, 0.1227, 0.9172], ["O", 0.0058, 0.4956, 0.9664], ["O", 0.4057, 0.5058, 0.7122], ["Dy", 0.1899, 0.6584, 0.9405], ["N", 0.3206, 0.639, 0.6134], ["Dy", 0.9033, 0.3503, 0.7623], ["O", 0.3459, 0.6812, 0.9084], ["O", 0.8267, 0.1897, 0.8391], ["Dy", 0.4927, 0.1282, 0.6422], ["Dy", 0.0105, 0.016, 0.7183], ["O", 0.184, 0.8446, 0.6103], ["Dy", 0.4973, 0.344, 0.9336], ["N", 0.1531, 0.8285, 0.9599], ["Dy", 0.1957, 0.6255, 0.8067], ["Dy", 0.6957, 0.6251, 0.8786], ["Dy", 0.5102, 0.6747, 0.9355], ["Dy", 0.1213, 0.8285, 0.7657], ["O", 0.5043, 0.5053, 0.9649], ["O", 0.2175, 0.1989, 0.6998], ["O", 0.0815, 0.3438, 0.8595], ["Dy", 0.8059, 0.5359, 0.8045], ["O", 0.611, 0.7158, 0.6593], ["O", 0.8343, 0.1541, 0.6099], ["O", 0.524, 0.6528, 0.8538], ["O", 0.822, 0.658, 0.9657], ["O", 0.3318, 0.1612, 0.6125], ["Dy", 0.4609, 0.3429, 0.7104], ["Dy", 0.6366, 0.0762, 0.8056], ["O", 0.9813, 0.2427, 0.6733], ["O", 0.3586, 0.3342, 0.7599], ["Dy", 0.2071, 0.0255, 0.9371], ["O", 0.3811, 0.9119, 0.6642], ["N", 0.0193, 0.7527, 0.8108], ["Dy", 0.8604, 0.5739, 0.7167], ["O", 0.1721, 0.3338, 0.6098], ["O", 0.4091, 0.6317, 0.8048], ["O", 0.4581, 0.4856, 0.611], ["O", 0.7102, 0.8114, 0.9044], ["Dy", 0.8576, 0.5157, 0.9376], ["O", 0.7314, 0.2996, 0.7937], ["Dy", 0.8663, 0.8421, 0.9385], ["O", 0.3385, 0.1879, 0.9661], ["O", 0.5918, 0.0216, 0.7618], ["O", 0.8823, 0.8356, 0.8553], ["Dy", 0.1946, 0.1701, 0.6467]]}, "definitions": "The barrier for holes is the channel's valence edge less the insulator's, and that for electrons is the insulator's conduction edge less the channel's. By our own rule, the glass's valence edge passes over one filled level for every 20 anions, which in oxides usually puts it 0.2 to 0.7 eV under the highest, and with nitrogen can put it further. Its conduction edge passes over up to as many empty levels that are spread over fewer than ten atoms.", "run_times": ["r²SCAN and HSE06 on the channel's crystal in our DFT code (8 atoms): 8 s on 16 vCPUs (Intel Xeon).", "melt, quench and vibrations of the glass with PET-MAD, 6 runs (99 atoms): 1,351 to 1,722 s each on 4 vCPUs (AMD EPYC).", "r²SCAN relaxation of the glass in our DFT code, 6 runs (99 atoms): 320 to 994 s each on 16 vCPUs (Intel Xeon).", "levels of the glass in our DFT code, once with HSE06 and twice with dielectric-dependent PBE0, 6 runs (99 atoms): 494 to 2,097 s each on 16 vCPUs (Intel Xeon).", "melt and quench of the insulator on the channel with PET-MAD, 10 runs (276 atoms): 872 to 1,793 s each on 16 vCPUs (AMD EPYC, Intel Xeon).", "r²SCAN relaxation of the stack in our DFT code, 10 runs (372 atoms): 273 to 887 s each on 16 vCPUs (AMD EPYC, Intel Xeon)."]}